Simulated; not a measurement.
{"formula": "Sr2RhO4", "space_group": "I4_1/acd", "property": "lattice thermal conductivity", "of": {"temperature_K": 300}, "method": {"name": "the phonons' Boltzmann equation with three-phonon, four-phonon and isotope scattering but none by electrons or spins, and wave-like tunnelling between branches, on forces from r²SCAN", "program": "The DFT code, phono3py 4.13 and FourPhonon 1.3, with our own scripts for the force constants", "known_error": "In our test on six metals, against the lattice's part in published calculations that have the electrons' scattering, three came within 15% and three were about 2 to 4 times too high, and four carbides and nitrides that we checked for their high values were 4 to 9 times too high."}, "notes": ["The crystal is taken as perfectly ordered, and any mixing of its elements on one kind of site, as in a solid solution, would usually lower the conductivity, and greatly if their masses differ widely.", "The conductivity is a mean over directions, for the perfect lattice as it is at 0 K, whether or not that survives to this temperature.", "The force constants were fitted to the forces in 50 randomly displaced supercells, without the long-range forces of Born charges, which need a gap.", "The forces are those of the ferromagnetic state that was calculated, at 0 K. Heat that the spins carry is left out, and so is their scattering of phonons. That scattering would lower the lattice's part, above all where the spins are disordered.", "In r²SCAN the crystal has no gap, or one of under 0.1 eV. Heat that electrons carry, which is most of a good metal's, is left out, and so is their scattering of phonons. In our test, InAs, InSb and black phosphorus, whose calculated gaps are under 0.1 eV, came within 13% of their measured conductivities. Cu, TiC and θ-TaN came within 15% of the lattice's part in published calculations that have that scattering, but W was 4 times as high. Al was about 2 to 3.5 times as high as published even without it. TiN, HfN, TaC and NbC, which were checked for their high values, were 4 to 9 times as high as published lattice parts.", "The strongest bonds set the cubic forces' share, which says little of a loosely held atom.", "The carriers' medians are weighted by the heat that each mode carries, and that of the free path needn't be the product of the other two. These medians follow whichever modes still carry the heat, so more scattering can raise them.", "Branches are counted from the lowest at each wavevector.", "The phonons' mesh has 150 wavevectors, and a listed mode's share of the heat is that of all its equivalent wavevectors together. The modes nearest Γ also stand for the longer waves that the mesh misses, so their shares, and those of the lowest frequencies, depend on the mesh. The four-phonon rates are sampled at random, so the lifetime and share of a mode that is scattered mostly that way can be far off.", "Tunnelling between branches is in the conductivity, and is left out of the shares of the heat and of the medians.", "The heat capacity and the diffusivity too are the vibrations' alone.", "The supercells' electrons are smeared by 0.2 eV, which weakens any anomaly that comes from the Fermi surface.", "Wavevectors q are in the reciprocal axes of the conventional cell.", "The remaining notes are on the crystal's structure and ground state.", "Without a U, r²SCAN can turn an insulating oxide or halide with moments into a metal.", "r²SCAN can give a metal moments that are too large, or that the real one lacks, and can choose the wrong order."], "caution": "The crystal's structure or ground state is in some doubt; see the notes after the results.", "structure": {"origin_choice": 2, "cell": {"a": 5.447, "c": 25.846}, "sites": [["Sr", "16d", 0, 0.25, 0.0508], ["Rh", "8a", 0, 0.25, 0.375], ["O", "16d", 0, 0.25, 0.2953], ["O", "16f", 0.2001, 0.4501, 0.125]], "relaxed_in": "r²SCAN", "starting_structure": "a calculated one from the Materials Project"}, "values": {"conductivity_W_per_m_K": 3.3, "conductivity_by_axis_W_per_m_K": {"a": 3.4, "b": 3.4, "c": 3.0}, "isotopically_pure_conductivity_W_per_m_K": 3.3, "conductivity_in_100_nm_grains_W_per_m_K": 2.5, "conductivity_by_axis_within_one_100_nm_grain_W_per_m_K": {"a": 2.7, "b": 2.7, "c": 2.0}, "frequency_below_which_heat_is_carried_in_100_nm_grains_cm-1": {"50%": 71, "90%": 239}, "percent_of_heat_by_the_lowest_three_branches_in_100_nm_grains": 46, "lattice_thermal_diffusivity_mm2_per_s": 1.3, "isochoric_heat_capacity_MJ_per_m3_K": 2.52, "heat_carriers": {"median_free_path_nm": 24, "median_speed_km_per_s": 2.8, "median_lifetime_ps": 7.2, "percent_of_heat_capacity_that_carries_half_the_heat": 0.53}, "frequency_below_which_heat_is_carried_cm-1": {"50%": 51, "90%": 200}, "percent_of_heat_by_frequency_cm-1": {"0 to 50": 45, "50 to 100": 29, "100 to 150": 10, "150 to 200": 5, "200 to 250": 4, "250 to 300": 0, "300 to 350": 1, "over 350": 5}, "percent_of_heat_by_branch": {"1": 19, "2": 28, "3": 10, "4": 3, "5": 10, "6": 1, "7 to 84": 30}, "modes_that_carry_the_most_heat": [{"branch": 2, "at": "q = (1/5, 0, 1/3)", "equivalent_wavevectors": 8, "frequency_cm-1": 44, "speed_km_per_s": 2.9, "lifetime_ps": 24, "percent_of_heat": 8.4}, {"branch": 3, "at": "q = (0, 0, 1/3)", "equivalent_wavevectors": 2, "frequency_cm-1": 26, "speed_km_per_s": 6.0, "lifetime_ps": 83, "percent_of_heat": 7.8}, {"branch": 2, "at": "q = (1/5, 0, 0)", "equivalent_wavevectors": 4, "frequency_cm-1": 43, "speed_km_per_s": 2.9, "lifetime_ps": 34, "percent_of_heat": 7.0}, {"branch": 5, "at": "q = (1/5, 0, 0)", "equivalent_wavevectors": 4, "frequency_cm-1": 70, "speed_km_per_s": 5.1, "lifetime_ps": 6.8, "percent_of_heat": 4.3}, {"branch": 1, "at": "q = (1/5, 0, 1/3)", "equivalent_wavevectors": 8, "frequency_cm-1": 39, "speed_km_per_s": 3.0, "lifetime_ps": 11, "percent_of_heat": 4.2}, {"branch": 1, "at": "q = (1/5, 0, 0)", "equivalent_wavevectors": 4, "frequency_cm-1": 35, "speed_km_per_s": 2.8, "lifetime_ps": 16, "percent_of_heat": 3.0}, {"branch": 2, "at": "q = (1/5, 0, 2/3)", "equivalent_wavevectors": 8, "frequency_cm-1": 49, "speed_km_per_s": 2.8, "lifetime_ps": 12, "percent_of_heat": 2.9}, {"branch": 1, "at": "q = (0, 0, 1/3)", "equivalent_wavevectors": 2, "frequency_cm-1": 12, "speed_km_per_s": 2.8, "lifetime_ps": 130, "percent_of_heat": 2.9}], "heat_capacity_weighted_anharmonic_linewidth_percent_of_frequency": 3.2, "cubic_forces_at_classical_thermal_displacements_percent_of_harmonic": 18, "four_phonon_percent_of_heat_carrying_phonons_scattering": 15, "tunnelling_percent_of_conductivity": 13}, "ground_state": {"method": "r²SCAN", "program": "dft", "energy_above_hull_meV_per_atom": 0, "magnetic_order": "ferromagnetic", "kind_of_order_is_decided_in_this_method": false}, "notes_on_the_results": {"notes": ["The conductivity would be 19% higher without four-phonon scattering, and 1% higher in the relaxation-time approximation.", "The grains' walls are taken to scatter every phonon. The conductivity in grains includes 0.43 W/(m K) of tunnelling, which was calculated again with the walls' scattering added to the modes' widths. The values by axis within one grain include tunnelling.", "Tunnelling isn't calculated again for the mean values without four-phonon scattering and with one isotope of each element, but is held at 0.42 W/(m K).", "By the fitted force constants, the lowest optical mode at Γ is 57 cm⁻¹, moving the atoms mostly perpendicular to c, with 85% of its kinetic energy on Sr and 15% on O; and the lowest mode of the waves that double the cell, at the zone-boundary point q = (0, 0, 1), is 35 cm⁻¹, moving the atoms mostly perpendicular to c, with 59% of its kinetic energy on Sr, 24% on Rh and 18% on O. Under 40 cm⁻¹ the fit can be off by tens of cm⁻¹, and can hide a weak instability. A mode can be low because its atoms are heavy, so these shares needn't show which atom is held most loosely.", "A separate calculation of its harmonic spectrum, by frozen waves, found no imaginary mode at its own wavevectors.", "The remaining notes are on the crystal's structure and ground state.", "The crystal's relaxation began in space group C2/c with 28 atoms in the primitive cell, and ended within 0.03 Å of the higher symmetry of space group I4_1/acd.", "The magnetic order is undecided, since the lowest states are too close to rank with confidence.", "The ground state leaves out spin–orbit coupling, which is strong on Rh, and can change or remove the moments, and with them the order and any gap."]}, "run_times": {"this_property": ["Drawing of randomly displaced supercells: 2 s on 4 vCPUs (AMD EPYC).", "r²SCAN single point, 54 runs (spin-polarised): from 49 s (84 atoms, 16 k-points) to 7.5 min (112 atoms, 16 k-points) on 16 vCPUs, summing to 2.5 h.", "phono3py and FourPhonon, phonon Boltzmann transport with three-phonon scattering and randomly sampled four-phonon processes, after a fit of force constants to given forces (28 atoms, 150 three-phonon q-points): 3.8 min on 16 vCPUs (AMD EPYC).", "Together these used 41 vCPU-hours."]}}